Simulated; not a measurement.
{"formula": "C8H4O8Pb2", "space_group": "P-1", "property": "band gap", "method": {"name": "HSE06, without phonons or spin–orbit coupling, but for the values that name the coupling", "program": "dft", "known_error": "In our tests on 56 compounds of Tl, Pb or Bi, HSE06 without spin–orbit coupling missed the measured gap by 0.5 eV on average, and was usually too wide."}, "notes": ["HSE06's band edges were sought on its k-mesh, at points where the ground state's bands lie at or near their edges, and where its own levels pointed to a narrower gap. So a place that symmetry doesn't fix is usually taken from those bands, and is only rough.", "The change that spin–orbit coupling makes to the gap is from HSE06 made self-consistent with it.", "In our tests on 16 gaps under 4 eV, HSE06 with the coupling was 0.2 eV narrower than measured on average, and it can be 1 eV narrower in an ionic crystal.", "Coordinates of k are in the reciprocal axes of the conventional cell."], "structure": {"cell": {"a": 7.847, "b": 8.142, "c": 8.697, "alpha": 72.39, "beta": 65.39, "gamma": 73.71}, "sites": [["Pb", "2i", 0.1039, 0.1926, 0.2864], ["Pb", "2i", 0.2957, 0.7093, 0.0774], ["H", "2i", 0.0477, 0.4045, 0.7293], ["H", "2i", 0.2058, 0.1512, 0.9099], ["H", "2i", 0.3881, 0.1648, 0.5205], ["H", "2i", 0.4752, 0.3883, 0.6229], ["C", "2i", 0.131, 0.0617, 0.6749], ["C", "2i", 0.1918, 0.3797, 0.6339], ["C", "2i", 0.2, 0.5039, 0.4632], ["C", "2i", 0.2649, 0.1813, 0.6389], ["C", "2i", 0.2811, 0.4824, 0.8494], ["C", "2i", 0.3268, 0.1746, 0.7876], ["C", "2i", 0.3333, 0.372, 0.7197], ["C", "2i", 0.5026, 0.9603, 0.1994], ["O", "2i", 0.0097, 0.026, 0.8231], ["O", "2i", 0.1242, 0.6628, 0.4623], ["O", "2i", 0.1486, -0.0038, 0.5512], ["O", "2i", 0.1564, 0.6169, 0.8545], ["O", "2i", 0.2833, 0.4437, 0.3272], ["O", "2i", 0.3644, 0.9191, 0.1894], ["O", "2i", 0.3695, 0.4272, 0.9557], ["O", "2i", 0.5031, 0.1139, 0.2025]], "relaxed_in": "r²SCAN+rVV10", "starting_structure": "a measured one from the Crystallography Open Database"}, "values": {"band_gap_eV": 4.99, "gap_type": "indirect", "valence_top_at": "Γ", "conduction_bottom_at": "zone-boundary point k = (0.5, 0.5, 0)", "least_direct_gap_eV": 5.05, "least_direct_gap_at": "near k = (0.5, 0.42, −0.06)", "band_gap_with_spin_orbit_eV": 4.71, "least_direct_gap_with_spin_orbit_eV": 4.77}, "ground_state": {"method": "r²SCAN+rVV10", "program": "dft", "energy_above_hull_meV_per_atom": 159, "band_gap_eV": 4.04, "band_gap_with_spin_orbit_eV": 3.8, "magnetic_order": "none"}, "run_times": {"this_property": ["HSE06 single point with band energies, 2 runs (44 atoms, 12 k-points): 33 s (bands at 3 k-points) and 37 s (bands at 8 k-points) on 16 vCPUs (AMD EPYC).", "HSE06+SOC single point with band energies (44 atoms, 12 k-points, bands at 3 k-points): 2.5 min on 32 vCPUs (AMD EPYC).", "Together these used 97 vCPU-minutes."]}}